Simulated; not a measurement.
{"formula": "Ni(SO4)2", "space_group": "C2/m", "property": "infrared spectrum", "method": {"name": "r²SCAN+U+rVV10 (U = 2.4 eV on Ni), from the harmonic vibrations at Γ and the Born charges, with those charges from Berry phases, and with the electronic permittivity in PBEsol+U (U = 6.2 eV on Ni)", "program": "dft", "known_error": "In our tests of r²SCAN on 200 measured infrared and Raman lines of 41 crystals, half of the frequencies were within 1.6% and nine in ten within 7%, soft ones worst, but no intensity was compared with a measurement; none of those tests was on a magnet."}, "notes": ["By symmetry, the optical modes are 9Ag + 6Bg, seen in Raman spectra alone; and 6Au + 9Bu, seen in infrared spectra alone.", "Only a few kinds of bond are examined in naming a mode's motion, so it may also stretch others.", "The lines are at their harmonic, transverse frequencies. Stability away from Γ wasn't calculated. Intensities are areas, averaged over directions and for a mole of the formula as it's written. A relative one has the largest as 100, and is null where symmetry forbids the line. Brackets give the direction of the field that is absorbed. Only the main shares of the kinetic energy are given.", "The remaining notes are on the crystal's structure and ground state.", "In our tests on oxides, the gap in r²SCAN with a U missed measured ones by 0.5 eV on average, and was about as often too wide as too narrow.", "r²SCAN+U+rVV10 can choose the wrong magnetic order, or give one to a crystal that really has none."], "caution": "The crystal's structure or ground state is in some doubt; see the notes after the results.", "values": {"infrared_active_lines": 15, "strongest_line_cm-1": 558, "its_intensity_km_per_mol": 3574, "total_intensity_km_per_mol": 11726, "highest_polar_longitudinal_frequency_cm-1": 1287, "lines": [{"frequency_cm-1": 73, "symmetry": "Bg", "relative_intensity": null, "raman_active": true, "kinetic_energy": "O 75%, S 25%", "motion": "shifts SO₄ groups"}, {"frequency_cm-1": 147, "symmetry": "Au (∥ b)", "relative_intensity": 0, "raman_active": false, "kinetic_energy": "O 77%, Ni 21%", "motion": "turns SO₄ groups"}, {"frequency_cm-1": 154, "symmetry": "Ag", "relative_intensity": null, "raman_active": true, "kinetic_energy": "O 68%, S 32%", "motion": "shifts SO₄ groups"}, {"frequency_cm-1": 199, "symmetry": "Ag", "relative_intensity": null, "raman_active": true, "kinetic_energy": "O 94%", "motion": "turns SO₄ groups"}, {"frequency_cm-1": 216, "symmetry": "Bg", "relative_intensity": null, "raman_active": true, "kinetic_energy": "O 94%", "motion": "turns SO₄ groups"}, {"frequency_cm-1": 227, "symmetry": "Bu (⊥ b)", "relative_intensity": 14, "raman_active": false, "kinetic_energy": "O 95%", "motion": "turns SO₄ groups"}, {"frequency_cm-1": 250, "symmetry": "Ag", "relative_intensity": null, "raman_active": true, "kinetic_energy": "O 73%, S 27%", "motion": "shifts SO₄ groups"}, {"frequency_cm-1": 263, "symmetry": "Au (∥ b)", "relative_intensity": 0, "raman_active": false, "kinetic_energy": "O 87%", "motion": "turns SO₄ groups"}, {"frequency_cm-1": 304, "symmetry": "Bg", "relative_intensity": null, "raman_active": true, "kinetic_energy": "O 93%", "motion": "bends SO₄ groups"}, {"frequency_cm-1": 325, "symmetry": "Bu (⊥ b)", "relative_intensity": 22, "raman_active": false, "kinetic_energy": "Ni 65%, O 27%"}, {"frequency_cm-1": 357, "symmetry": "Bg", "relative_intensity": null, "raman_active": true, "kinetic_energy": "O 91%"}, {"frequency_cm-1": 367, "symmetry": "Au (∥ b)", "relative_intensity": 0, "raman_active": false, "kinetic_energy": "O 98%", "motion": "bends SO₄ groups"}, {"frequency_cm-1": 423, "symmetry": "Au (∥ b)", "relative_intensity": 0, "raman_active": false, "kinetic_energy": "O 43%, S 32%, Ni 25%"}, {"frequency_cm-1": 473, "symmetry": "Bu (⊥ b)", "relative_intensity": 2, "raman_active": false, "kinetic_energy": "Ni 49%, O 38%"}, {"frequency_cm-1": 519, "symmetry": "Ag", "relative_intensity": null, "raman_active": true, "kinetic_energy": "O 89%", "motion": "bends SO₄ groups"}, {"frequency_cm-1": 534, "symmetry": "Bu (⊥ b)", "relative_intensity": 45, "raman_active": false, "kinetic_energy": "O 75%", "motion": "bends SO₄ groups"}, {"frequency_cm-1": 554, "symmetry": "Ag", "relative_intensity": null, "raman_active": true, "kinetic_energy": "O 81%, S 19%", "motion": "bends SO₄ groups"}, {"frequency_cm-1": 558, "symmetry": "Bu (⊥ b)", "relative_intensity": 100, "raman_active": false, "kinetic_energy": "O 55%, S 41%", "motion": "bends SO₄ groups"}, {"frequency_cm-1": 574, "symmetry": "Bg", "relative_intensity": null, "raman_active": true, "kinetic_energy": "O 88%", "motion": "bends SO₄ groups"}, {"frequency_cm-1": 578, "symmetry": "Bu (⊥ b)", "relative_intensity": 6, "raman_active": false, "kinetic_energy": "O 79%, Ni 18%", "motion": "bends SO₄ groups"}, {"frequency_cm-1": 606, "symmetry": "Au (∥ b)", "relative_intensity": 1, "raman_active": false, "kinetic_energy": "O 82%, Ni 16%", "motion": "stretches Ni–O"}, {"frequency_cm-1": 617, "symmetry": "Ag", "relative_intensity": null, "raman_active": true, "kinetic_energy": "O 78%, S 22%", "motion": "bends SO₄ groups"}, {"frequency_cm-1": 879, "symmetry": "Ag", "relative_intensity": null, "raman_active": true, "kinetic_energy": "O 92%", "motion": "stretches S–O"}, {"frequency_cm-1": 908, "symmetry": "Bu (⊥ b)", "relative_intensity": 21, "raman_active": false, "kinetic_energy": "O 94%", "motion": "stretches S–O"}, {"frequency_cm-1": 914, "symmetry": "Au (∥ b)", "relative_intensity": 5, "raman_active": false, "kinetic_energy": "O 62%, S 36%", "motion": "stretches S–O antisymmetrically"}, {"frequency_cm-1": 948, "symmetry": "Bg", "relative_intensity": null, "raman_active": true, "kinetic_energy": "O 59%, S 41%", "motion": "stretches S–O antisymmetrically"}, {"frequency_cm-1": 991, "symmetry": "Ag", "relative_intensity": null, "raman_active": true, "kinetic_energy": "O 61%, S 39%", "motion": "stretches S–O antisymmetrically"}, {"frequency_cm-1": 1001, "symmetry": "Bu (⊥ b)", "relative_intensity": 68, "raman_active": false, "kinetic_energy": "O 70%, S 29%", "motion": "stretches S–O antisymmetrically"}, {"frequency_cm-1": 1256, "symmetry": "Bu (⊥ b)", "relative_intensity": 42, "raman_active": false, "kinetic_energy": "O 65%, S 35%", "motion": "stretches S–O antisymmetrically"}, {"frequency_cm-1": 1263, "symmetry": "Ag", "relative_intensity": null, "raman_active": true, "kinetic_energy": "O 64%, S 36%", "motion": "stretches S–O antisymmetrically"}]}, "structure": {"cell": {"a": 9.042, "b": 6.762, "c": 4.443, "beta": 98.87}, "sites": [["Ni", "2a", 0, 0, 0], ["S", "4i", 0.195, 0, 0.6549], ["O", "4i", 0.1707, 0, 0.3143], ["O", "4i", 0.353, 0, 0.7486], ["O", "8j", 0.1108, 0.1691, 0.7772]], "relaxed_in": "r²SCAN+U+rVV10 (U = 2.4 eV on Ni)", "starting_structure": "a calculated one from the Alexandria database"}, "ground_state": {"method": "r²SCAN+U+rVV10", "program": "dft", "energy_above_hull_meV_per_atom": 189, "magnetic_order": "ferrimagnetic", "kind_of_order_is_decided_in_this_method": false}, "notes_on_the_results": {"notes": ["HSE06 gave no electronic permittivity. In HSE06 the crystal doesn't keep its magnetic order. So PBEsol stood in for HSE06, with a U of 6.2 eV on Ni. In our tests PBEsol+U's value was 8 to 34% above HSE06's in seven magnets, and 81% in one with a narrow gap, so it doesn't compare well with another crystal's in HSE06.", "The Born charges, as means over directions and each element's atoms, are 1.79 for Ni, 3.20 for S and −1.02 for O. A line's dipole needn't follow from the mean Born charges, since their principal values run from 0.83 to 3.68 for Ni, from −0.76 to 8.89 for S and from −2.97 to 0.27 for O.", "The remaining notes are on the crystal's structure and ground state.", "The crystal's relaxation moved far from the starting structure.", "The magnetic order is undecided, since the lowest states are too close to rank with confidence."]}, "run_times": {"this_property": ["r²SCAN+U+rVV10 finite-difference Γ-point phonons with their ground state (11 atoms, 288 k-points, spin-polarised): 3.0 min on 16 vCPUs (AMD EPYC).", "r²SCAN+U+rVV10 single point with Berry-phase polarisation, 21 runs (11 atoms, 441 k-points, spin-polarised): 9 to 64 s each on 16 vCPUs, summing to 8.4 min.", "HSE06 single point, 2 runs (11 atoms, 60 k-points, spin-polarised): 3.8 to 4.9 min each on 16 vCPUs (AMD EPYC).", "PBEsol+U single point, 5 runs (11 atoms, spin-polarised): from 4 s (45 k-points, light settings) to 12 s (288 k-points) on 4 vCPUs, summing to 38 s.", "PBEsol+U search for the lowest filling of the orbitals, 2 runs (11 atoms, 30 k-points, spin-polarised, light settings): 9 s each on 4 vCPUs.", "PBEsol+U single point with band energies, 2 runs (11 atoms, 288 k-points, spin-polarised): 8 s (bands at 62 k-points) and 18 s (bands at 258 k-points) on 16 vCPUs.", "PBEsol+U DFPT permittivity and Born charges with their ground state (11 atoms, 288 k-points, further k-points of its own for the field's response, spin-polarised): 38 s on 16 vCPUs (AMD EPYC).", "Together these used 5.7 vCPU-hours."]}}